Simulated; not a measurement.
{"material": "amorphous Si₈₃Zn₁₇ oxide", "family": "silicate glasses and oxynitrides", "design": {"base": "Si", "second": "Zn", "second_percent": 17, "third": null, "third_percent": 0, "fourth": null, "fourth_percent": 0, "nitrogen": 0}, "nominal_atomic_percent": {"O": 64.66, "Si": 29.33, "Zn": 6.01}, "method": "One cell of this glass, which learned potentials quenched from the melt and DFT then relaxed. One cell's values scatter about the glass's. Springs kept the hot anions from pairing. So fast a quench leaves more disorder than a real glass has, and the composition may really crystallise or unmix. VASP then calculated the cells in r²SCAN+rVV10 at one k-point, without spin. A learned potential proposes how the ions follow a strain or a field, and directions in which it slides are pinned. That can leave one cell's modulus a fifth too high. The moduli are Voigt's averages, an upper bound. Neighbours are counted within 1.32 times the cation's usual distance to its three nearest anions, and their means are over the cations. The mean bond length averages each kind of bond's median. The formation energy is from the elements' crystals and molecules, with no correction. The electrons' responses are plain r²SCAN's. The spectrum is of independent electrons on a finer mesh, with the empty bands raised by HSE06's shift. Tauc's line is fitted where α is 30,000 to 200,000 per cm, and no gap is given where it ends well below the cells' lowest transitions. The index is at 633 nm, from ε∞ in a finite field, with that spectrum's dispersion.", "check_against_measurements": {"summary": "Against measurements on dense films and bulk glasses of oxides and oxynitrides, this method's mean error, and its root-mean-square error in a change, were: density 1% low and 5% (45 cases); Young's modulus 18% low and 21% (29 cases); index 1% high and 3% (34 cases); dielectric constant κ 3% low and 37% (76 cases); Tauc gap 13% low and 23% (31 cases, and 1 with no value). Over amorphous materials of all sorts, they were 1% high and 2% for 50 bond lengths, and 1% high and 13% for 53 coordination numbers. No formation energy or thermal conductivity was compared.", "properties": {"density": {"bar": "met", "least_change_taken_as_resolved": "12%"}, "Young's modulus": {"bar": "missed, with an error in a change of 21% (23% among films), against a bar of 11% and 64% for predicting no change", "least_change_taken_as_resolved": "26%"}, "refractive index": {"bar": "missed, with an error in a change of 4.1% among films, against a bar of 3.5% and 19% for predicting no change", "least_change_taken_as_resolved": "7%"}, "dielectric constant κ": {"bar": "missed, with an error in a change of 37% (45% among films), against a bar of 15% and 90% for predicting no change", "least_change_taken_as_resolved": "45%"}, "Tauc gap": {"bar": "missed, with an error in a change of 23%, against a bar of 9% and 39% for predicting no change", "least_change_taken_as_resolved": "26%"}, "mean bond length": {"bar": "missed, with an error in a change of 2.7% among films, against a bar of 2% and 22% for predicting no change", "least_change_taken_as_resolved": "4%"}, "mean coordination number": {"bar": "missed, with an error in a change of 13% (15% among films), against a bar of 10% and 69% for predicting no change", "least_change_taken_as_resolved": "17%"}}}, "atoms_in_the_cell": {"O": 64, "Si": 29, "Zn": 6}, "density_g_per_cm3": 2.362, "youngs_modulus_gpa": 50.996, "mean_coordination": 3.886, "mean_bond_length_angstrom": 1.679, "formation_energy_ev_per_atom": -2.765, "static_dielectric_constant": 4.265, "refractive_index": 1.469, "tauc_gap_ev": 5.402, "bulk_modulus_gpa": 30.072, "shear_modulus_gpa": 20.945, "electronic_dielectric_constant": 2.134, "hse06_gap_between_levels_at_gamma_ev": 5.289, "failures": [], "structure_from_the_learned_potential": {"cubic_cell_side_angstrom": 11.681, "positions_angstrom": {"O": [[4.83, 7.438, 1.576], [0.668, 4.01, 11.411], [3.687, 9.071, 5.758], [9.724, 4.534, 11.681], [1.361, 3.017, 6.421], [1.674, 2.527, 9.015], [3.765, 11.087, 10.581], [9.946, 3.647, 4.549], [5.673, 1.159, 7.104], [0.513, 5.112, 4.608], [6.172, 1.826, 11.075], [3.413, 9.203, 8.555], [8.383, 1.605, 1.381], [2.763, 6.373, 3.639], [1.874, 0.032, 0.687], [9.041, 10.978, 2.378], [1.204, 7.37, 5.764], [7.339, 7.776, 2.155], [8.262, 2.66, 6.234], [4.458, 10.773, 3.73], [3.074, 4.349, 10.459], [9.763, 8.74, 3.491], [2.706, 8.732, 0.962], [2.544, 3.336, 3.92], [4.25, 2.749, 8.706], [4.732, 8.746, 10.783], [2.759, 5.15, 5.845], [9.792, 7.02, 1.516], [2.465, 5.426, 1.149], [0.376, 7.385, 2.925], [3.286, 1.916, 11.086], [8.676, 9.172, 0.432], [8.83, 1.981, 10.551], [6.547, 0.236, 2.655], [9.901, 6.263, 4.019], [1.306, 6.331, 10.552], [10.392, 5.465, 6.452], [7.96, 6.602, 11.501], [10.694, 8.657, 6.817], [5.202, 3.747, 2.245], [5.938, 5.901, 3.364], [6.06, 3.813, 7.039], [5.609, 8.448, 4.038], [10.819, 2.147, 0.535], [1.416, 9.699, 6.914], [8.525, 4.595, 8.018], [9.794, 11.475, 11.641], [10.958, 3.414, 8.021], [0.856, 7.614, 8.368], [3.933, 2.752, 6.043], [7.318, 4.162, 10.711], [5.159, 9.95, 1.353], [7.312, 3.696, 3.973], [8.567, 1.378, 3.981], [10.7, 5.836, 9.043], [4.328, 0.668, 1.37], [5.558, 10.589, 8.695], [1.322, 4.994, 8.246], [11.242, 4.202, 2.119], [3.617, 11.291, 7.067], [7.264, 2.405, 8.709], [5.864, 10.424, 5.981], [11.149, 9.605, 1.261], [7.603, 4.707, 1.586]], "Si": [[1.814, 6.139, 4.935], [9.728, 10.265, 1.047], [4.916, 9.665, 4.862], [6.573, 4.505, 2.793], [8.527, 2.848, 4.656], [10.569, 5.112, 4.885], [0.563, 8.309, 6.946], [7.567, 3.398, 7.49], [5.127, 11.234, 2.315], [3.067, 2.87, 9.791], [10.115, 4.823, 7.915], [9.478, 1.346, 0.175], [4.315, 8.72, 0.691], [3.247, 0.429, 0.053], [8.43, 7.674, 0.955], [4.398, 9.901, 9.662], [2.64, 3.554, 5.553], [5.254, 11.305, 7.238], [5.926, 7.437, 2.801], [4.969, 2.623, 7.264], [0.617, 6.206, 9.085], [3.001, 9.787, 7.076], [0.9, 3.449, 7.925], [8.142, 0.596, 2.623], [10.479, 7.394, 2.933], [11.009, 3.755, 0.608], [8.187, 5.013, 0.086], [1.91, 5.044, 11.363], [7.346, 2.571, 10.306]], "Zn": [[5.357, 2.426, 0.895], [1.96, 7.198, 1.981], [0.955, 3.713, 3.086], [10.019, 8.842, 5.21], [3.603, 4.833, 2.73], [1.192, 10.023, 0.924]]}}, "structure_relaxed_by_dft": {"cubic_cell_side_angstrom": 11.618, "positions_angstrom": {"O": [[4.808, 7.374, 1.562], [0.677, 4.03, 11.3], [3.651, 9.012, 5.731], [9.653, 4.477, 11.558], [1.333, 3.021, 6.394], [1.687, 2.525, 8.98], [3.754, 11.032, 10.518], [9.909, 3.616, 4.51], [5.677, 1.155, 7.016], [0.51, 5.101, 4.591], [6.151, 1.684, 11.048], [3.378, 9.168, 8.508], [8.403, 1.617, 1.391], [2.769, 6.376, 3.632], [1.783, 0.041, 0.579], [8.945, 10.888, 2.346], [1.179, 7.359, 5.747], [7.314, 7.699, 2.14], [8.267, 2.66, 6.24], [4.418, 10.705, 3.713], [3.1, 4.362, 10.391], [9.665, 8.689, 3.44], [2.706, 8.707, 0.956], [2.524, 3.336, 3.888], [4.269, 2.722, 8.665], [4.736, 8.688, 10.714], [2.751, 5.14, 5.824], [9.749, 6.951, 1.475], [2.472, 5.406, 1.152], [0.374, 7.345, 2.928], [3.306, 1.939, 11.052], [8.616, 9.096, 0.387], [8.796, 1.94, 10.478], [6.491, 0.289, 2.625], [9.826, 6.231, 4.001], [1.337, 6.36, 10.508], [10.314, 5.428, 6.439], [7.88, 6.529, 11.413], [10.589, 8.63, 6.774], [5.17, 3.694, 2.222], [5.897, 5.835, 3.362], [6.044, 3.81, 6.994], [5.585, 8.383, 4.017], [10.82, 2.137, 0.5], [1.379, 9.706, 6.859], [8.465, 4.582, 8.053], [9.769, 11.395, 11.575], [10.888, 3.405, 8.037], [0.843, 7.634, 8.335], [3.907, 2.738, 6.006], [7.206, 4.064, 10.701], [5.174, 9.89, 1.344], [7.262, 3.633, 3.978], [8.536, 1.334, 3.99], [10.64, 5.852, 9.031], [4.233, 0.639, 1.384], [5.55, 10.532, 8.643], [1.312, 4.999, 8.215], [11.172, 4.232, 2.07], [3.612, 11.25, 7.013], [7.205, 2.361, 8.668], [5.853, 10.342, 5.938], [11.079, 9.513, 1.269], [7.591, 4.665, 1.606]], "Si": [[1.808, 6.138, 4.92], [9.661, 10.179, 1.033], [4.885, 9.594, 4.837], [6.536, 4.44, 2.788], [8.497, 2.811, 4.654], [10.504, 5.088, 4.874], [0.529, 8.315, 6.908], [7.535, 3.384, 7.483], [5.088, 11.176, 2.305], [3.084, 2.877, 9.74], [10.053, 4.818, 7.922], [9.473, 1.334, 0.166], [4.316, 8.668, 0.682], [3.199, 0.43, 0.037], [8.379, 7.598, 0.918], [4.39, 9.846, 9.602], [2.617, 3.545, 5.523], [5.253, 11.242, 7.184], [5.902, 7.367, 2.791], [4.962, 2.608, 7.208], [0.622, 6.226, 9.052], [2.966, 9.756, 7.033], [0.891, 3.446, 7.905], [8.096, 0.597, 2.611], [10.412, 7.346, 2.902], [10.962, 3.752, 0.565], [8.115, 4.944, 0.082], [1.931, 5.052, 11.292], [7.288, 2.481, 10.269]], "Zn": [[5.276, 2.385, 0.865], [1.96, 7.181, 1.978], [0.925, 3.731, 3.073], [9.917, 8.798, 5.164], [3.595, 4.813, 2.725], [1.17, 9.956, 0.884]]}}, "run_times": ["melt and quench on the learned potential PET-MAD-S 1.6, 6 runs (99 atoms): 3,262 to 10,519 s each on 4 vCPUs (AMD EPYC, Intel Xeon).", "r²SCAN+rVV10 relaxation in VASP, 6 runs (99 atoms): 401 to 2,779 s each on 16 vCPUs (AMD EPYC, Intel Xeon).", "r²SCAN response to a field in VASP, 4 runs (99 atoms): 768 to 1,170 s each on 16 vCPUs (Intel Xeon).", "r²SCAN response to a field in VASP (again, by damped steps, as the Born charges had missed their sum rule), 2 runs (99 atoms): 854 to 1,179 s each on 16 vCPUs (AMD EPYC).", "r²SCAN+rVV10 force constants in VASP, 4 runs (99 atoms): 790 to 1,232 s each on 16 vCPUs (AMD EPYC, Intel Xeon).", "r²SCAN+rVV10 elastic constants in VASP, 6 runs (99 atoms): 1,498 to 4,752 s each on 16 vCPUs (AMD EPYC, Intel Xeon).", "HSE06 levels in VASP, 4 runs (99 atoms): 138 to 166 s each on 16 vCPUs (AMD EPYC, Intel Xeon).", "r²SCAN optical spectrum in VASP, 4 runs (99 atoms): 443 to 949 s each on 16 vCPUs (AMD EPYC, Intel Xeon)."]}